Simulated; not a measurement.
{"formula": "K5U2Cl12", "space_group": "C2/m", "property": "electric field gradients and quadrupole couplings", "method": {"name": "r²SCAN+U (U = 1 eV on uranium)", "program": "dft", "known_error": "In our tests on 74 crystals, none a known magnet or with a U, 83 quadrupole couplings lay typically 10% from the measured ones, but small ones can be far off, and in four salts with nearly degenerate d orbitals Fe's Mössbauer splittings were mostly 1.6 to 3 times too large."}, "notes": ["The gradients are for atoms at rest. Vzz is the tensor's principal value of largest size. A coupling is the size of eQVzz/h, for the isotope's tabulated quadrupole moment Q (Stone, IAEA, INDC(NDS)-0833, 2021). A site's number counts its element's sites in the structure's order.", "Spin–orbit coupling is left out, which can move the gradients at and beside U. In our tests it moved some heavy elements' by next to nothing, and Bi's in Bi₂Se₃ by over half.", "The gradients are those of the magnetic state, whose order, uneven filling of the orbitals or slight distortion can give a site a gradient or an asymmetry that the structure's symmetry forbids. Where it makes a site's atoms differ, the largest is given. An NQR line leaves out the hyperfine field of that order, which would split it.", "The remaining notes are on the crystal's structure and ground state.", "The ground state's moments on uranium are the spins alone, without the orbital moments that spin–orbit coupling brings. The real moments on uranium, and their order, may be quite different, or they may vanish.", "r²SCAN+U can choose the wrong magnetic order, or give one to a crystal that really has none."], "caution": "The crystal's structure or ground state is in some doubt; see the notes after the results.", "values": {"sites": {"K1": {"Vzz_1e21_V_per_m2": -2.77, "asymmetry": 0.71, "isotope": "39K", "quadrupole_coupling_size_MHz": 4.04, "highest_NQR_line_MHz": 2.18}, "K2": {"Vzz_1e21_V_per_m2": -0.72, "asymmetry": 0.01, "isotope": "39K", "quadrupole_coupling_size_MHz": 1.05, "highest_NQR_line_MHz": 0.527}, "K3": {"Vzz_1e21_V_per_m2": -0.7, "asymmetry": 0.56, "isotope": "39K", "quadrupole_coupling_size_MHz": 1.02, "highest_NQR_line_MHz": 0.536}, "U": {"Vzz_1e21_V_per_m2": null}, "Cl1": {"Vzz_1e21_V_per_m2": 3.55, "asymmetry": 0.76, "Vzz_axis": "along b", "isotope": "35Cl", "quadrupole_coupling_size_MHz": 7.02, "highest_NQR_line_MHz": 3.84}, "Cl2": {"Vzz_1e21_V_per_m2": 4.95, "asymmetry": 0.68, "Vzz_axis": "along b", "isotope": "35Cl", "quadrupole_coupling_size_MHz": 9.77, "highest_NQR_line_MHz": 5.25}, "Cl3": {"Vzz_1e21_V_per_m2": 5.55, "asymmetry": 0.73, "Vzz_axis": "towards a neighbouring U", "isotope": "35Cl", "quadrupole_coupling_size_MHz": 11.0, "highest_NQR_line_MHz": 5.95}, "Cl4": {"Vzz_1e21_V_per_m2": 5.14, "asymmetry": 0.73, "Vzz_axis": "towards a neighbouring U", "isotope": "35Cl", "quadrupole_coupling_size_MHz": 10.2, "highest_NQR_line_MHz": 5.51}}}, "structure": {"cell": {"a": 16.231, "b": 9.832, "c": 7.649, "beta": 116.82}, "sites": [["K", "2a", 0, 0, 0], ["K", "4i", 0.2366, 0, 0.298], ["K", "4i", 0.2883, 0, 0.8433], ["U", "4h", 0, 0.2522, 0.5], ["Cl", "4i", 0.0864, 0, 0.4515], ["Cl", "4i", 0.4204, 0, 0.2812], ["Cl", "8j", 0.127, 0.1831, 0.8801], ["Cl", "8j", 0.1277, 0.3107, 0.3701]], "relaxed_in": "r²SCAN+U (U = 1 eV on uranium)", "starting_structure": "a calculated one from the Alexandria database"}, "ground_state": {"method": "r²SCAN+U", "program": "dft", "energy_above_hull_meV_per_atom": 45, "magnetic_order": "ferromagnetic", "kind_of_order_is_decided_in_this_method": false}, "notes_on_the_results": {"notes": ["In 10²¹ V/m², Vzz comes out as +5.1 (asymmetry 0.70) at U. That isn't given as a value, since the f shell may be partly filled, and this calculation can't be relied on for which of its orbitals are filled.", "By Löwdin's projections, Cl2's p orbital along the axis of Vzz holds 1.76 electrons, and the two across it 1.87 each on average; Cl3's p orbital along the axis of Vzz holds 1.79 electrons, and the two across it 1.90 each on average; Cl4's p orbital along the axis of Vzz holds 1.78 electrons, and the two across it 1.89 each on average. These counts move charge from anions to cations, so they compare only between sites with like neighbours, and to about 0.03 electron. In our tests an imbalance of under 0.2 electron followed the gradient poorly.", "At K1, K2 and K3, a coarser mesh of k-points may change the gradient by up to a quarter, or by 0.04 × 10²¹ V/m² where it is small.", "The remaining notes are on the crystal's structure and ground state.", "The magnetic order is undecided, since the lowest states are too close to rank with confidence.", "The electrons with a U may settle in several states, and this is the lowest that a search found in this cell.", "The crystal comes out as a metal with its U, which suits insulators: a U favours moments, and an order of charges or orbitals that would open a gap can be missed."]}, "run_times": {"this_property": ["r²SCAN+U single point with electric field gradients, 2 runs (19 atoms, spin-polarised): 76 s (150 k-points) and 3.6 min (384 k-points) on 16 vCPUs (Intel Xeon).", "r²SCAN+U single point (19 atoms, 240 k-points, spin-polarised): 2.5 min on 16 vCPUs (Intel Xeon).", "Together these used 2.0 vCPU-hours."]}}